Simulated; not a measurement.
{"formula": "Rb2GeO3", "space_group": "P2_1/c", "property": "orbital make-up of the electronic states", "method": {"name": "r²SCAN, with Löwdin's projections of the states", "program": "our DFT code", "known_error": "In our tests on 61 crystals, our DFT code and VASP agreed within 0.05 eV on a centre and 1 point on a share nine times in ten, but another choice of orbitals often changes a share by 10 to 60% of itself, and typically moves a centre by 0.1 eV, or by 0.3 for an early metal's d and 0.7 for a metal's p."}, "notes": ["Our DFT code projects the states on free atoms' orbitals, made orthogonal by Löwdin's method, and our own script averages over energy, so counts and shares are approximate.", "A shell's centre is the mean energy of the middle 80% of its filled states, over all its element's atoms, and its marks are the means around their 10% and 90% points. Its count includes its share of the bonds, so a formally empty shell has one too.", "What a shell has below the lowest energy that is counted, as in the 2s bands of N, O and F, is left out, so its count can be short.", "Energies are from the valence-band top, and states are counted down to −12 eV, or −17 for Rb 4p and Ge 4s. A shell may have gaps between its marks, so its centre is a mean and needn't be a level. Weight in a distant band can pull a mark far out, and the centre too.", "The shares of the highest filled and the lowest empty state are means over any states that are degenerate with them. Those within 0.3 eV can differ, since a flatter band nearby can outweigh that state.", "These states are calculated without spin–orbit coupling, which would split Rb 4p.", "The remaining notes are on the crystal's structure and ground state.", "The gap in r²SCAN is typically 20 to 30% too narrow, by our tests."], "caution": "Some of these results are doubtful; see the notes after them.", "values": {"filled_shells": {"Rb 4p": {"electrons_per_atom": 6.0, "centre_eV": -9.22, "lower_mark_eV": -9.7, "upper_mark_eV": -8.7}, "Ge 4s": {"electrons_per_atom": 0.6, "centre_eV": -7.16, "lower_mark_eV": -15.5, "upper_mark_eV": -4.0}, "Ge 4p": {"electrons_per_atom": 1.0, "centre_eV": -3.21, "lower_mark_eV": -6.1, "upper_mark_eV": -1.0}, "O 2p": {"electrons_per_atom": 5.1, "centre_eV": -1.42, "lower_mark_eV": -4.8, "upper_mark_eV": -0.1}}, "shares_within_0.3_eV_of_the_valence_band_top_percent": {"O 2p": 96, "the rest": 4}, "shares_within_0.3_eV_of_the_conduction_band_bottom_percent": {"O 2p": 8, "Ge 4s": 6, "the rest": 86}, "shares_of_the_highest_filled_state_percent": {"O 2p": 97, "the rest": 3}, "shares_of_the_lowest_empty_state_percent": {"O 2p": 6, "Ge 4s": 5, "the rest": 88}}, "structure": {"cell": {"a": 6.669, "b": 13.523, "c": 16.736, "beta": 107.34}, "sites": [["Rb", "4e", 0.0206, 0.1166, 0.4178], ["Rb", "4e", 0.1103, 0.1164, 0.8592], ["Rb", "4e", 0.1119, 0.6991, 0.3014], ["Rb", "4e", 0.2719, 0.5866, 0.5282], ["Rb", "4e", 0.3456, 0.5052, 0.7787], ["Rb", "4e", 0.4238, 0.6435, 0.9968], ["Ge", "4e", 0.1686, 0.1171, 0.6342], ["Ge", "4e", 0.2693, 0.1522, 0.0997], ["Ge", "4e", 0.4677, 0.2468, 0.2853], ["O", "4e", 0.0687, 0.582, 0.8533], ["O", "4e", 0.0987, 0.0615, 0.1133], ["O", "4e", 0.116, 0.235, 0.5801], ["O", "4e", 0.2747, 0.7289, 0.6588], ["O", "4e", 0.2875, 0.0395, 0.5798], ["O", "4e", 0.3032, 0.1943, 0.3361], ["O", "4e", 0.3451, 0.1395, 0.7379], ["O", "4e", 0.3904, 0.1329, 0.0237], ["O", "4e", 0.4748, 0.1714, 0.197]], "relaxed_in": "r²SCAN", "starting_structure": "a measured one from the Crystallography Open Database"}, "ground_state": {"method": "r²SCAN", "program": "our DFT code", "energy_above_hull_meV_per_atom": 0, "magnetic_order": "none"}, "notes_on_the_results": {"notes": ["The highest energy at which Rb 4p holds most of the states is −8.64 eV, and the next band begins 1.45 eV above that.", "The rest of the states lies in shells that aren't named, such as most elements' outer s, or in no orbital, as between the atoms. At the conduction-band bottom it is so large that the named shells are a poor description. Most metals' empty p shells aren't projected on, so their neighbours' counts and shares take in part of that weight."]}, "run_times": {"this_property": ["Our DFT code, r²SCAN single point with density of states (72 atoms, 36 k-points, 144-point k-mesh for the density of states): 16 min on 16 vCPUs (Intel Xeon)."]}}